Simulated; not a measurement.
{"formula": "YNi2Ga2", "space_group": "I4/mmm", "property": "orbital make-up of the electronic states", "method": {"name": "r²SCAN, with Löwdin's projections of the states", "program": "our DFT code", "known_error": "In our tests on 61 crystals, our DFT code and VASP agreed within 0.05 eV on a centre and 1 point on a share nine times in ten, but another choice of orbitals often changes a share by 10 to 60% of itself, and typically moves a centre by 0.1 eV, or by 0.3 for an early metal's d and 0.7 for a metal's p."}, "notes": ["Our DFT code projects the states on free atoms' orbitals, made orthogonal by Löwdin's method, and our own script averages over energy, so counts and shares are approximate.", "A shell's centre is the mean energy of the middle 80% of its filled states, over all its element's atoms, and its marks are the means around their 10% and 90% points. Its count includes its share of the bonds, so a formally empty shell has one too.", "Energies are from the Fermi level, and states are counted down to −12 eV, or −17 for Y 4d, Ga 4s and Ga 4p. A shell may have gaps between its marks, so its centre is a mean and needn't be a level. Weight in a distant band can pull a mark far out, and the centre too.", "Densities of states are of both spins, and are converged to about 5%, except beside narrow peaks and in dips. Those at the Fermi level are averaged over about 0.1 eV, so beside a steep edge they take in its tail.", "The rest of the states lies in shells that aren't named, such as most elements' outer s, or in no orbital, as between the atoms. Most metals' empty p shells aren't projected on, so their neighbours' counts and shares take in part of that weight.", "The d shell of Y is wide enough to take in part of the neighbours' states, so its weight in the filled states and at the Fermi level can be too high."], "caution": "The crystal's structure or ground state is in some doubt; see the notes after the results.", "structure": {"cell": {"a": 4.013, "c": 10.016}, "sites": [["Y", "2a", 0, 0, 0], ["Ni", "4d", 0, 0.5, 0.25], ["Ga", "4e", 0, 0, 0.3728]], "relaxed_in": "r²SCAN", "starting_structure": "a calculated one from the Open Quantum Materials Database"}, "values": {"filled_shells": {"Y 4d": {"electrons_per_atom": 2.0, "centre_eV": -2.5, "lower_mark_eV": -7.1, "upper_mark_eV": -0.3}, "Ni 3d": {"electrons_per_atom": 8.8, "centre_eV": -2.09, "lower_mark_eV": -3.3, "upper_mark_eV": -1.1}, "Ga 4s": {"electrons_per_atom": 1.2, "centre_eV": -7.0, "lower_mark_eV": -8.9, "upper_mark_eV": -2.9}, "Ga 4p": {"electrons_per_atom": 2.5, "centre_eV": -2.87, "lower_mark_eV": -6.2, "upper_mark_eV": -0.6}}, "states_at_the_fermi_level_per_eV_per_atom": 0.54, "mean_states_per_eV_per_atom_in_ranges_from_the_fermi_level": {"−1.5 to 0 eV": 0.74, "−0.3 to 0 eV": 0.55, "0 to 0.3 eV": 0.68, "0 to 1.5 eV": 0.5}, "shares_at_the_fermi_level_percent": {"Ni 3d": 37, "Y 4d": 28, "Ga 4p": 27, "Ga 4s": 2, "the rest": 6}, "states_at_the_fermi_level_per_eV_per_atom_of_its_element": {"Y 4d": 0.77, "Ni 3d": 0.5, "Ga 4s": 0.028, "Ga 4p": 0.37}}, "ground_state": {"method": "r²SCAN", "program": "our DFT code", "energy_above_hull_meV_per_atom": 39, "magnetic_order": "antiferromagnetic", "kind_of_order_is_decided_in_this_method": false}, "notes_on_the_results": {"notes": ["Within 1.5 eV of the Fermi level the density of states, per eV and atom and averaged over about 0.1 eV, is highest (2.17) at the lower end of that range. Within 1.5 eV of the Fermi level it is lowest (0.30) at the upper end of that range.", "The remaining notes are on the crystal's structure and ground state.", "Another structure of this formula, one from OQMD in space group P4/nmm, lies 16 meV per atom below the crystal.", "The magnetic order is undecided, since the lowest states are too close to rank with confidence. DFT often gives a metal weak moments that the real one lacks, so this one's may not be real."]}, "run_times": {"this_property": ["Our DFT code, r²SCAN single point with density of states (10 atoms, 324 k-points, 1,792-point k-mesh for the density of states, spin-polarised): 44 s on 16 vCPUs (Intel Xeon)."]}}